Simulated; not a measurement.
{"step": "SiH3I* → SiH3* + I*", "face": "Ti₅Si₃(0001)", "about": "Part of a network of reactions for the thermal atomic layer deposition of Ti5Si3 on itself. The slab was cut from the crystal at rev-vdW-DF2's lattice (a = 7.444, c = 5.105 Å), and is 7.7 Å thick, with its lowest 53% of atoms held and Si and Ti outermost. In rev-vdW-DF2 it had the lowest surface energy of 13 endings of 3 low-index faces that aren't polar, each in its smallest cell, at chemical potentials midway between those of the film's equilibria with its two neighbouring solids. It's a magnet in rev-vdW-DF2, with up to 0.3 μB on an atom, and the learned potentials that proposed its structures take no spin. In rev-vdW-DF2's tests of this slab with Cl, CO and an adatom, a finer k-mesh than the energies' moved an energy of adsorption by up to 0.005 eV (0.2%), and more held layers by 0.08 eV (3.8%), where the percentages are of those energies' mean size. The moments lie in the slab's held underside, and the calculated crystal has none. They vary by a few μB a cell with the method and the k-mesh, at little cost in energy. r²SCAN+rVV10 would make the clean slab a stronger magnet, and 10 meV an atom lower than without spin, but that state isn't used.", "method": "Plane-wave PAW DFT in our DFT code. rev-vdW-DF2 made the structures and vibrations, from starts that learned potentials proposed, and r²SCAN+rVV10, optB88-vdW and RPBE are single points on those structures. optB88-vdW is close kin to rev-vdW-DF2, so their agreement shows little, and RPBE has no dispersion, so it binds large fragments too weakly. A star marks what is adsorbed. Each fragment is alone in its cell on a clean face, where a film that grows is crowded and rough. Energies are electronic, with no zero-point energy unless they say so. The slab is Ti54Si36, with its lowest 48 atoms held, in a cell of 1.44 nm² by 25 Å, with a dipole correction. Its k-mesh is 2×2 shifted for structures and 3×3 shifted for energies, which are extrapolated from a Gaussian smearing of 0.2 eV. Each energy had a search for lower electronic states. rev-vdW-DF2's also tested for a magnet, and the other methods have spin only where it found one. Wavenumbers are with the slab held still, so by the reduced mass the stretch of a bond to one of its atoms is too low, by up to about half where that atom is much the lighter. Reactants and products are each at their lowest found, and apart, from runs that aren't among those timed here. For a metal complex that any cycle doses, a whole silane, H2, O2, O3 and N2O, that is only among the forms in which it lands from the gas. Free molecules and solids were relaxed in rev-vdW-DF2 too, in cells and meshes of their own, and each method has one cutoff for them and the slab. Atoms count as bonded within 1.22 times the sum of their covalent radii plus 0.1 Å, and hollows of different stacking aren't told apart.", "search": "The learned potential PET-MAD began 18 scans and 40 guesses with the bonds half made, and refined the lowest, which it also tried at 24 other places. Another learned potential climbed from 32 copies of the lowest tops. DFT tried 2 of the lowest paths, and a lower one may exist. Moves between sites and conformers are taken to be faster than the step. One calculator jumped between all these structures, which is the likely cause of any warning on its trajectory's energy.", "known_errors": ["Against 15 barriers of small molecules on Ru, Rh, Ir and NiAl, derived from measurements (three are those of functionals that match molecular beams, one of them RPBE), the mean absolute error was 0.41 eV (46% of the mean size) in rev-vdW-DF2, 0.50 (55%) in r²SCAN+rVV10, 0.35 (39%) in optB88-vdW and 0.16 (18%) in RPBE. On average rev-vdW-DF2 put the 7 from the gas 0.56 eV (77%) too low, the 5 splittings on the surface 0.29 eV (31%) too low and the 3 recombinations 0.28 eV (22%) too high. In rev-vdW-DF2, 29 differences between them of over 0.2 eV (0.87 on average) were 58% off, and 86% had the right sign. So rev-vdW-DF2 missed our pass mark (0.2 eV and 25%, with differences under 50% off and 85% right in sign). RPBE met it. Trends between faces are barely tested. No measured case had a halogen, a precursor or a large ligand, or was on Mo or a silicide.", "A random 162 steps were searched again on PET-MAD alone, about three times as hard and from another seed. In rev-vdW-DF2 its top was over 0.1 eV lower (about 14% of a typical barrier) in 24, and that much higher in 11. Only 10 of the lower ones were converged saddles that lead to the products, and those were at most 0.5 eV lower.", "As a test of the program alone, VASP made r²SCAN+rVV10 single points on the same structures for 1099 steps of smaller fragments without spin. Its barriers differed from our DFT code's by a mean 0.004 eV (0.6% of their mean size), and by at most 0.03."], "outcome": "The top is a saddle that was converged on DFT's forces, with a negative curvature along its mode. DFT relaxations from its two sides gave the structures before and after it. Those could stop at 0.05 eV/Å, so either may be a shelf and no true minimum.", "top_above_the_reactants_eV": {"rev-vdW-DF2": 0.44, "r²SCAN+rVV10": 0.5, "optB88-vdW": 0.42, "RPBE": 0.42, "range": "0.08 eV, 18% of their mean size (0.08 eV without RPBE)"}, "top_above_the_free_molecule_eV": {"rev-vdW-DF2": -2.44, "r²SCAN+rVV10": -2.49, "optB88-vdW": -2.37, "RPBE": -1.44, "range": "1.05 eV, 48% of their mean size (0.12 eV without RPBE)", "signs": "agree"}, "rates": {"about": "By transition-state theory, at kT/h over the highest in free energy of the top and the two sides, with no tunnelling, diffusion or count of equivalent paths. Where two fragments meet, a constant is per site, and is to be multiplied by both coverages. The adsorbate's atoms vibrate harmonically on a rigid slab, with imaginary modes and those under 50 cm⁻¹ raised to that, which understates the entropy of what is loosely bound.", "°C": [200, 300, 400], "forward": {"rev-vdW-DF2_zero_point_change_to_the_top_eV": 0.0, "rev-vdW-DF2_prefactor_over_the_top_at_300_°C_per_s": "1.4e+12", "log10_rate_constant_per_s": {"rev-vdW-DF2": [7.5, 8.3, 8.9], "r²SCAN+rVV10": [6.8, 7.7, 8.4], "optB88-vdW": [7.7, 8.5, 9.0], "RPBE": [7.6, 8.4, 9.0], "range": [0.9, 0.8, 0.6], "range_without_RPBE": [0.9, 0.8, 0.6]}}, "backward": {"rev-vdW-DF2_zero_point_change_to_the_top_eV": 0.0, "rev-vdW-DF2_prefactor_over_the_top_at_300_°C_per_s": "3.0e+12", "log10_rate_constant_per_s": {"rev-vdW-DF2": [-8.5, -4.8, -2.2], "r²SCAN+rVV10": [-10.0, -6.1, -3.3], "optB88-vdW": [-7.9, -4.4, -1.8], "RPBE": [-6.6, -3.2, -0.9], "range": [3.4, 2.9, 2.4], "range_without_RPBE": [2.1, 1.7, 1.5]}}, "from_the_gas": {"about": "Of an ideal gas that is trapped at every collision, and then either leaves or takes this step, on 15 sites a nm².", "collisions_per_site_and_s_at_10_Pa": [6400.0, 5800.0, 5400.0], "log10_chance_per_collision": {"rev-vdW-DF2": [0.0, 0.0, 0.0], "r²SCAN+rVV10": [0.0, 0.0, 0.0], "optB88-vdW": [0.0, 0.0, 0.0], "RPBE": [0.0, 0.0, 0.0], "range": [0.0, 0.0, 0.0], "range_without_RPBE": [0.0, 0.0, 0.0]}}}, "in_rev-vdW-DF2": {"apart": {"SiH3I*": "Si to 3 Ti; H to 1 Ti (×2); I to 1 Ti", "I*": "I to 3 Ti", "SiH3*": "Si to 3 Ti; H to 1 Ti (×2)"}, "along_the_path": {"before": {"eV_against_the_top_on_the_structures_mesh": -0.43, "parting_Si1–I5_Å": 3.07, "bonded": "Si to 3 Ti; H to 1 Ti (×2); I to 1 Ti"}, "top": {"eV_against_the_top_on_the_structures_mesh": 0.0, "parting_Si1–I5_Å": 4.35, "bonded": "Si to 3 Ti; H to 1 Ti (×2); I to 1 Si"}, "after": {"eV_against_the_top_on_the_structures_mesh": -1.95, "parting_Si1–I5_Å": 7.42, "bonded": "Si to 3 Ti; H to 1 Ti (×2); I to 3 Ti"}}, "at_the_top": {"bonds_to_the_slab_Å": {"Si1–Ti(s)": [2.56, 2.56, 2.68], "H2–Ti(s)": [1.97], "H4–Ti(s)": [1.97], "I5–Si(s)": [2.66]}, "own_bonds_Å": {"Si1–H2": 1.59, "Si1–H3": 1.5, "Si1–H4": 1.59}, "bader_charge_e": "not given, as its basins were doubtful", "work_function_eV": {"clean": 4.54, "with_it": 4.75}, "d_band_centre_of_the_bonded_atoms_when_clean_eV": 0.95, "moment_of_the_cell_μB": {"clean": 2.07, "with_it": 3.06}, "largest_move_of_a_slab_atom_Å": 0.16, "wavenumbers_cm-1": "42i 16 98 178 228 273 428 548 611 636 1144 1163 1598 1622 2133", "structure_Å": "Si1 0.00 0.00 1.69; H2 -1.44 0.68 1.81; H3 0.55 0.32 3.04; H4 -0.13 -1.58 1.81; I5 3.72 2.08 2.55; Ti(s) 0.10 -1.79 -0.14; Ti(s) -1.50 0.97 -0.14; Ti(s) 1.70 0.98 -0.14; Si(s) 3.97 2.29 -0.09"}}, "doubts": ["Some of these results are doubtful; see the notes after them."], "notes_on_the_results": {"doubts": ["SiH3I* has no spin in r²SCAN+rVV10, which would make the slab a stronger magnet. Its energy includes rev-vdW-DF2's change with spin less the clean slab's, of -0.02 eV.", "SiH3I* had the program's warning on its electronic state: unconfirmed state.", "I* has no spin in r²SCAN+rVV10, which would make the slab a stronger magnet. Its energy includes rev-vdW-DF2's change with spin less the clean slab's, of -0.03 eV.", "I* had the program's warning on its electronic state: unconfirmed state.", "SiH3* has no spin in r²SCAN+rVV10, which would make the slab a stronger magnet. Its energy includes rev-vdW-DF2's change with spin less the clean slab's, of -0.02 eV.", "SiH3* had the program's warning on its electronic state: unconfirmed state.", "The top has no spin in r²SCAN+rVV10, which would make the slab a stronger magnet. Its energy includes rev-vdW-DF2's change with spin less the clean slab's, of -0.04 eV.", "The top had the program's warning on its electronic state: unconfirmed state.", "On PET-MAD the molecule broke as it landed in 16 of 40 tries, so it probably also has a faster way to split than this one."]}, "run_times": ["a search for a fragment's poses with the learned potential PET-MAD (95 atoms): 447 s on 16 vCPUs (AMD EPYC).", "a search for a step's saddles with the learned potential PET-MAD (95 atoms): 1,073 s on 16 vCPUs (AMD EPYC).", "rev-vdW-DF2 search for a saddle and its ends in our DFT code, with the learned potential PET-MAD choosing the steps, 2 runs (95 atoms): 3,107 to 8,074 s each on 16 vCPUs (Intel Xeon).", "rev-vdW-DF2 relaxation of a slab in our DFT code (90 atoms): 360 s on 16 vCPUs (AMD EPYC).", "rev-vdW-DF2 single point on a slab in our DFT code, with a search for lower electronic states, 5 runs (90 to 95 atoms): 38 to 9,352 s each on 16 vCPUs (AMD EPYC, Intel Xeon).", "r²SCAN+rVV10 single point on a slab in our DFT code, with a search for lower electronic states, 2 runs (90 to 95 atoms): 204 to 334 s each on 16 vCPUs (AMD EPYC, Intel Xeon).", "optB88-vdW single point on a slab in our DFT code, with a search for lower electronic states, 2 runs (90 to 95 atoms): 889 to 2,520 s each on 16 vCPUs (AMD EPYC, Intel Xeon).", "RPBE single point on a slab in our DFT code, with a search for lower electronic states, 2 runs (90 to 95 atoms): 765 to 1,175 s each on 16 vCPUs (AMD EPYC).", "searches for saddles and their ends with a learned potential, and not DFT (95 atoms): 35 s on one shared H100.", "rev-vdW-DF2 force constants of an adsorbate by finite differences in our DFT code (95 atoms): 1,858 s on 16 vCPUs (AMD EPYC)."]}